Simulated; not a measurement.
{"formula": "CaInF6", "space_group": "Fm-3m", "property": "band gap", "method": {"name": "HSE06, without phonons or spin–orbit coupling", "program": "The DFT code, with its own PAW data", "known_error": "We have no test on such magnets, and in our tests on 44 magnetic insulators of 3d metals HSE06 missed the measured gap by 0.7 eV on average."}, "notes": ["HSE06 with spin–orbit coupling isn't set up here for magnets.", "Spin–orbit coupling, which is left out, may change this gap.", "The remaining notes are on the crystal's structure and ground state.", "r²SCAN can give a metal moments that are too large, or that the real one lacks, and can choose the wrong order."], "caution": "The crystal's structure or ground state is in some doubt; see the notes after the results.", "values": {"band_gap_eV": 0.3, "gap_type": null, "least_direct_gap_eV": null, "band_gap_with_spin_orbit_eV": null, "sizes_of_the_largest_moments_within_atomic_spheres_μB": {"F": 0.17}}, "structure": {"cell": {"a": 8.626}, "sites": [["Ca", "4a", 0, 0, 0], ["In", "4b", 0.5, 0.5, 0.5], ["F", "24e", 0.26, 0, 0]], "relaxed_in": "r²SCAN", "starting_structure": "a calculated one from the Alexandria database"}, "ground_state": {"method": "r²SCAN", "program": "dft", "energy_above_hull_meV_per_atom": 191, "band_gap_eV": 0.0, "magnetic_order": "ferromagnetic", "kind_of_order_is_decided_in_this_method": false}, "notes_on_the_results": {"notes": ["By itself the majority spin has a gap of 8.63 eV, and the minority spin one of 0.30.", "The band edges were sought over the whole zone, but the least direct gap wasn't.", "HSE06's state is the lowest that the DFT code found in a search among other orbitals, spin states and valences, in the ground state's cell and magnetic order.", "It lies 20 meV per atom below the state that HSE06 reaches without a search, which has no gap.", "Its electrons have less symmetry than the structure, which wasn't relaxed in that state.", "A distortion would probably widen the gap.", "The search can miss a lower state, and doesn't try orders of the charges or orbitals that need a larger cell.", "The gap is from a k-mesh of 125 points, and changes by under 1% on one of 343.", "The remaining notes are on the crystal's structure and ground state.", "The magnetic order is undecided, since the lowest states are too close to rank with confidence.", "The crystal's carriers and moments are those of holes in its anions' p bands. A functional without exact exchange spreads such holes too far, and so can a hybrid on the same symmetric structure. A real crystal would probably trap them, on single anions or in bonds between two, and not be a magnetic metal."]}, "run_times": {"this_property": ["HSE06 single point (8 atoms, 5×5×5 k-mesh, spin-polarised): 19 s on 16 vCPUs (Intel Xeon).", "HSE06 search for a lower state of the electrons (8 atoms, 5×5×5 k-mesh, spin-polarised): 7.4 min on 16 vCPUs (Intel Xeon).", "HSE06 single point with a search for the band edges (8 atoms, 5×5×5 k-mesh, spin-polarised): 22 s on 16 vCPUs (Intel Xeon).", "HSE06 single point with a search for the band edges, on a denser k-mesh (8 atoms, 7×7×7 k-mesh, spin-polarised): 62 s on 16 vCPUs (Intel Xeon).", "Together these used 2.4 vCPU-hours."]}}